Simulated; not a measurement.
{"formula": "AuS", "space_group": "C2/m", "property": "relaxed structure and formation energy", "method": {"name": "r²SCAN+rVV10", "program": "dft", "known_error": "On crystals of molecules or chains in our tests, it missed measured formation enthalpies by 0.07 eV per atom and volumes by 3% on average. Its competing phases and elements may have used any of our builds. Put on one zero, their energies agreed within 0.13 meV per atom in nine of ten, but about one magnetic run in fifty ended in another state."}, "notes": ["A learned potential took the relaxation's first steps, and DFT finished it. No distortion of lower symmetry was looked for, except any that an order of spins or orbitals brings, so the crystal may be unstable against one.", "The values with spin–orbit coupling rest on a further run, with no atom moved. All the others leave it out.", "The hull is built from a list of measured and predicted phases of these elements, in the same method. Most of those were relaxed by a learned potential and then loosely by DFT, which in a few left the potential's cell as it was.", "In our tests the cohesive energies of 22 transition metals missed by 0.4 eV per atom on average, and a compound carries its elements' errors in proportion.", "A label such as Au1 counts that element's sites, in the structure's order.", "The formation energy is relative to fcc Au and orthorhombic S₈."], "caution": "Some of these results are doubtful; see the notes after them.", "structure": {"cell": {"a": 12.129, "b": 3.518, "c": 8.175, "beta": 103.91}, "sites": [["Au", "4i", 0.0397, 0, 0.297], ["Au", "4i", 0.3551, 0, 0.9861], ["S", "4i", 0.3277, 0, 0.6941], ["S", "4i", 0.4057, 0, 0.2791]], "relaxed_in": "r²SCAN+rVV10", "before_relaxation": {"source": "a calculated one from the Alexandria database", "space_group": "C2/m", "cell": {"a": 12.674, "b": 3.567, "c": 8.741, "beta": 103.68}, "sites": [["Au", "4i", 0.0409, 0, 0.2781], ["Au", "4i", 0.3587, 0, 0.9928], ["S", "4i", 0.332, 0, 0.7175], ["S", "4i", 0.4129, 0, 0.269]]}}, "values": {"formation_energy_eV_per_atom": -0.083, "energy_above_hull_meV_per_atom": 6, "cohesive_energy_eV_per_atom": 3.53, "band_gap_eV": 0.13, "gap_is_direct": false, "least_direct_gap_eV": 1.19, "density_g_per_cm3": 8.99, "volume_Å3_per_atom": 21.16, "magnetic_order": "none", "formation_energy_with_spin_orbit_eV_per_atom": -0.088, "band_gap_with_spin_orbit_eV": 0.17, "least_direct_gap_with_spin_orbit_eV": 1.19, "dimensions_of_bonding": 1, "is_polar": false, "nearest_neighbours_Å": {"Au–S": 2.33}, "neighbours": {"Au1": "4 S (2 at 2.37 and 2 at 2.38 Å) [AuS₄ square, angles 84 to 96°]", "Au2": "2 S at 2.33 Å (173° apart)", "S1": "3 Au (1 at 2.33 and 2 at 2.37 Å)", "S2": "3 Au (1 at 2.33 and 2 at 2.38 Å)"}, "shortest_distances_of_other_pairs_Å": {"Au–Au": 3.15}, "lowest_mixture_of_other_formulas": [{"formula": "Au2S", "space_group": "Pn-3m", "share_of_atoms": 0.75, "formation_energy_eV_per_atom": -0.033, "structure_is_from": "the Materials Project"}, {"formula": "S", "share_of_atoms": 0.25}], "energy_above_that_mixture_meV_per_atom": -59}, "notes_on_the_results": {"notes": ["With a gap as narrow as this crystal's, r²SCAN+rVV10 can put the wrong valley lowest, as it does in Ge.", "Through its 4 S, Au1 shares edges with 2 Au, and corners with 4 Au (Au–S–Au 92 to 94°). Through its 2 S, Au2 shares corners with 4 Au (Au–S–Au 92 to 94°).", "The strongest bonds, judged by their lengths, form chains, and the shortest contact between those is Au–Au at 3.15 Å.", "The crystal lies 6 meV per atom above another structure of this formula, one from our own calculations in space group C2/m too but with its atoms arranged differently. That structure has a formation energy of −0.089 eV per atom and 21.6 Å³ per atom, and is listed with 4 atoms in its primitive cell. On its own mesh of k-points, that structure's gap is 0.7 eV in r²SCAN+rVV10 (a full calculation, which looks between those k-points, may find it up to 1 eV narrower, or closed).", "No moments survive from a start with parallel spins.", "The band gap is indirect, from the zone-boundary point k = (0, 0, 0.5) to a point near k = (1.01, 0.29, −0.09). The least direct gap lies at a point near k = (1.01, 0.26, −0.44). Here k is in the reciprocal axes of the conventional cell.", "In r²SCAN+rVV10, a gap as narrow as this crystal's is often half the real one, or less."]}, "run_times": {"relaxation_and_ground_state": ["The learned potential PET-MAD, first guess at the structure, which DFT may not use (8 atoms): 15 s on 4 vCPUs (AMD EPYC).", "r²SCAN+rVV10 single point, 3 runs (8 atoms): from 7 s (81 k-points) to 16 s (288 k-points) on 4 vCPUs (AMD EPYC), summing to 35 s.", "r²SCAN+rVV10 relaxation, 2 runs (8 atoms): 10 s (120 k-points, 8 steps) and 12 s (240 k-points, 5 steps) on 16 vCPUs (AMD EPYC).", "r²SCAN+rVV10 single point with band energies, 2 runs (8 atoms, 144 k-points): 7 s (bands at 61 k-points) and 8 s (bands at 231 k-points) on 16 vCPUs (AMD EPYC).", "r²SCAN+rVV10 single point with band energies (8 atoms, 144 k-points, bands at 45 k-points): 12 s on 4 vCPUs (AMD EPYC).", "r²SCAN+rVV10+SOC single point with band energies (8 atoms, 81 k-points, bands at 14 k-points): 9 s on 16 vCPUs (AMD EPYC).", "Together these used 16 vCPU-minutes."]}}